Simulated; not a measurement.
{"material": "amorphous SiO₂/largely crystalline HfO₂ with an oxide layer of 50% Dy and 50% Sr", "family": "dipole layers between amorphous silica and largely crystalline hafnia", "design": {"dopant": "Dy", "codopant": "Sr", "share": 50}, "added_cations_1e14_per_cm2": {"Dy": 3.63, "Sr": 3.63}, "method": "Learned potentials made this structure. NEP89 quenched the two films, and PET-MAD relaxed them, and then, with every mass set to 25 u, melted the middle of the stack at 5000 K, held it at 3200 K for 4.5 ps, cooled it to 1400 K in 9 ps and then to 100 K, and relaxed it. r²SCAN in our DFT code at 500 eV (PAW, Γ point, dipole correction) then relaxed it for up to 12 steps, towards 0.12 eV/Å. Atoms tagged 0 stayed where the potentials put them, and those tagged 2 moved as one body. The undoped stacks' and crystalline oxides' values were calculated beforehand in our DFT code, with the same PAW files. A threshold shift is the vacuum step of a blank, which is the same stack with a layer of HfO₂, less this stack's. The learned potential is poor for open 4f shells, so it melted Y in place of Dy, and only the DFT relaxation tells the two apart. There Dy is trivalent, with its 4f electrons held in the core, so their levels are left out of the gap.", "check_against_measurements": "This method missed its check: for six elements, differences between mean shifts were 0.32 V off, where 0.25 was allowed and predicting no change gives 0.44. That supports a large change's direction, and not its size. The other quantities are unchecked. Measured with Dy alone, in other stacks: about −0.25 V from a 1 nm cap, of which an unknown share reached the interface (Van Elshocht et al., Journal of Vacuum Science and Technology B 27, 209, 2009). Measured with Sr alone, in other stacks: the most negative of five caps of unknown dose (Kirsch et al., Applied Physics Letters, 2008), whose shifts were 0.25 to 0.6 V in size (Sivasubramani et al., VLSI Symposium 2007).", "limits": "There is no silicon channel, gate metal or fixed charge, and the layer was put at the interface by hand. The potentials have no explicit long-range electrostatics. PET-MAD's energies favour large dipoles more than r²SCAN's do, so it probably exaggerates differences between layers. The slab's free faces can set its gap. The melt's height is fixed by an assumed volume for each oxide, which the added thickness mostly repeats.", "note": "This is one small glass. Its step scatters from glass to glass by 0.6 to 1.2 V, depending on the layer, so only the mean of many is a prediction. A state's shares are as our DFT code divides it among the atoms, and another division would give other shares.", "caution": "Some of these results are doubtful; see the notes after them.", "zero_of_the_shifts": "The blank only adds HfO₂ to HfO₂, which should shift nothing, yet its vacuum step lies 0.26 ± 0.05 V from that of the stack with no layer, for an unknown cause. So the zero of these shifts is unsure by about that much, and those from the blank were mostly more negative than the measured ones.", "threshold_shift_of_all_cells_V": {"mean": -0.905, "standard_error": 0.085, "cells": 127, "mean_from_the_stack_with_no_layer": -0.65}, "r2SCAN": {"vacuum_step_hafnia_less_silica_eV": -1.081, "slab_gap_eV": 4.477, "highest_filled_state_shares": {"Si": 0.0, "O": 0.95, "Hf": 0.05, "Dy": 0.0, "Sr": 0.0}, "lowest_empty_state_shares": {"Si": 0.0, "O": 0.41, "Hf": 0.55, "Dy": 0.02, "Sr": 0.01}, "threshold_shift_V": -0.524, "largest_force_left_eV_per_angstrom": 0.117, "dopants": {"Dy": {"effective_coordination_number": 5.05, "oxygen_bond_angstrom": 2.244, "share_of_its_oxygens_on_Si": 0.33, "share_of_its_oxygens_on_Hf": 0.56}, "Sr": {"effective_coordination_number": 4.87, "oxygen_bond_angstrom": 2.533, "share_of_its_oxygens_on_Si": 0.61, "share_of_its_oxygens_on_Hf": 0.28}}, "Si_O_Si_bridges": 43, "oxygens_on_one_Si": 10, "O_O_bonds": 0}, "structure_from_the_learned_potentials": {"cell_angstrom": [10.5, 10.5, 29.0], "elements": "Si Si O O Si O O Si O Si Si Si O O O O Si Si O O O O Si O O O O O Si O Si O O O O O Si O Si O Si O O O O O O O O O Si O Si Si Si Si O Si O O O O O Si Si O O O O O O Si O Hf O Hf O O O O O O O O O Hf O Hf Hf O O O O O O Hf Hf O Hf Hf O O O O O O Hf Hf O Hf Hf Hf O O Hf O Hf O O Hf O Hf O O Hf Hf O Hf O O O O O O Hf O O O O Hf O Hf O O O Dy Sr Sr O O O O Dy Dy Dy O O O O O Sr Sr", "tags": "011000010001101000101101010110100101011010111000000101110001111011010101222121111121211212211212111121122221112122212222222212112221112211221111111111111111111111", "positions_angstrom": [[4.136, 7.156, 6.317], [7.096, 9.73, 12.197], [7.61, 2.218, 10.831], [8.192, 3.64, 8.635], [0.783, 10.255, 5.969], [3.46, 0.611, 9.001], [5.888, 6.121, 8.535], [4.173, 6.356, 11.694], [10.328, 5.417, 7.914], [1.398, 2.364, 6.462], [1.23, 7.497, 5.888], [5.311, 7.8, 14.189], [8.228, 8.96, 11.346], [1.045, 3.868, 6.038], [2.504, 3.365, 10.238], [9.166, 0.664, 8.834], [3.33, 0.616, 7.393], [4.938, 7.411, 8.932], [4.962, 6.484, 13.148], [4.761, 0.127, 6.854], [5.644, 2.36, 12.715], [6.077, 7.227, 15.476], [5.347, 4.935, 7.513], [2.912, 0.826, 11.696], [4.253, 4.158, 8.422], [6.092, 8.752, 13.072], [7.31, 9.97, 7.07], [1.421, 6.644, 9.822], [9.351, 7.783, 11.205], [4.71, 5.647, 6.198], [8.601, 3.289, 10.165], [0.608, 2.029, 7.843], [0.932, 1.259, 5.333], [0.997, 0.454, 9.979], [3.703, 7.352, 7.876], [4.437, 4.828, 11.216], [5.804, 9.42, 7.138], [5.126, 2.507, 10.166], [8.92, 5.066, 12.672], [8.168, 1.87, 6.688], [0.025, 1.444, 9.214], [9.794, 10.191, 6.565], [7.636, 0.311, 13.282], [6.098, 0.174, 11.285], [2.6, 9.007, 10.442], [0.265, 6.257, 5.444], [1.03, 7.616, 7.517], [5.348, 8.243, 6.07], [2.071, 10.156, 6.987], [5.714, 8.797, 8.642], [7.937, 3.423, 7.062], [10.106, 2.633, 10.243], [8.584, 0.428, 7.312], [2.566, 0.152, 10.303], [4.01, 3.684, 9.968], [1.756, 7.743, 10.969], [6.418, 3.913, 6.885], [10.377, 4.962, 6.351], [2.784, 7.264, 5.46], [4.689, 7.337, 10.528], [0.367, 8.245, 11.652], [8.684, 4.554, 11.127], [8.495, 8.921, 14.837], [0.256, 6.779, 8.682], [6.104, 1.848, 11.259], [10.323, 4.557, 13.343], [2.973, 2.084, 6.764], [9.504, 7.374, 9.598], [0.846, 8.879, 5.118], [7.727, 4.606, 13.66], [8.918, 4.305, 6.107], [7.847, 10.394, 14.859], [3.588, 0.282, 23.818], [10.208, 7.279, 22.355], [6.074, 2.03, 22.055], [8.642, 5.56, 19.696], [6.071, 5.529, 22.062], [4.564, 7.238, 20.291], [7.061, 2.156, 17.916], [4.052, 3.587, 18.086], [9.894, 2.195, 18.196], [10.35, 9.112, 18.53], [0.822, 9.028, 22.062], [1.146, 3.853, 16.465], [0.82, 5.53, 22.068], [0.864, 7.236, 18.442], [5.654, 3.602, 15.855], [2.295, 2.03, 23.447], [6.382, 0.193, 17.74], [8.836, 3.778, 23.823], [8.797, 2.035, 21.859], [10.056, 7.246, 20.203], [5.214, 8.928, 18.02], [3.55, 2.037, 21.863], [7.569, 0.239, 19.49], [10.207, 3.78, 22.352], [3.816, 1.913, 19.545], [1.994, 5.491, 19.019], [0.699, 3.912, 18.405], [8.46, 2.149, 19.655], [6.072, 9.029, 22.06], [9.94, 0.396, 20.256], [9.953, 3.823, 20.201], [3.548, 9.028, 21.866], [3.586, 3.779, 23.821], [8.794, 5.529, 21.866], [2.294, 5.528, 23.452], [3.93, 9.071, 19.72], [7.861, 9.001, 17.603], [8.676, 9.014, 19.675], [2.293, 9.028, 23.45], [0.837, 0.62, 18.798], [8.836, 0.282, 23.813], [8.835, 7.279, 23.825], [7.542, 9.028, 23.448], [10.015, 5.576, 18.199], [10.21, 0.28, 22.346], [6.395, 3.778, 23.873], [3.545, 5.529, 21.865], [7.544, 2.03, 23.443], [3.585, 7.279, 23.82], [4.96, 0.28, 22.348], [6.397, 0.281, 23.873], [1.145, 3.778, 23.879], [3.894, 5.419, 19.625], [7.542, 5.528, 23.45], [7.527, 7.276, 19.463], [6.1, 4.005, 17.755], [1.147, 0.28, 23.873], [1.145, 7.282, 23.882], [6.394, 7.28, 23.875], [2.645, 6.852, 12.053], [4.971, 0.306, 20.23], [2.604, 8.237, 18.46], [4.957, 3.779, 22.348], [8.796, 9.026, 21.865], [4.718, 3.698, 20.31], [7.517, 5.438, 17.349], [0.822, 2.031, 22.06], [4.957, 7.277, 22.349], [4.412, 0.956, 17.749], [6.59, 7.262, 17.466], [1.256, 0.068, 16.939], [2.515, 0.104, 19.705], [8.949, 0.849, 15.579], [3.289, 9.818, 16.506], [1.476, 5.786, 14.715], [4.428, 0.28, 13.393], [3.251, 4.109, 14.226], [3.193, 0.986, 15.2], [5.162, 5.923, 18.151], [0.718, 7.479, 16.466], [5.497, 4.231, 13.785], [9.951, 9.319, 16.332], [3.292, 2.91, 16.067], [8.948, 6.676, 12.313], [7.418, 3.948, 19.615], [3.978, 8.585, 14.658], [6.427, 0.052, 15.698], [1.9, 2.422, 19.088], [1.6, 2.906, 12.246], [8.96, 3.242, 15.638]]}, "structure_after_r2SCAN": {"cell_angstrom": [10.5, 10.5, 29.0], "elements": "Si Si O O Si O O Si O Si Si Si O O O O Si Si O O O O Si O O O O O Si O Si O O O O O Si O Si O Si O O O O O O O O O Si O Si Si Si Si O Si O O O O O Si Si O O O O O O Si O Hf O Hf O O O O O O O O O Hf O Hf Hf O O O O O O Hf Hf O Hf Hf O O O O O O Hf Hf O Hf Hf Hf O O Hf O Hf O O Hf O Hf O O Hf Hf O Hf O O O O O O Hf O O O O Hf O Hf O O O Dy Sr Sr O O O O Dy Dy Dy O O O O O Sr Sr", "tags": "011000010001101000101101010110100101011010111000000101110001111011010101222121111121211212211212111121122221112122212222222212112221112211221111111111111111111111", "positions_angstrom": [[4.136, 7.156, 6.317], [7.154, 9.761, 11.997], [7.688, 2.271, 10.834], [8.192, 3.64, 8.635], [0.783, 10.255, 5.969], [3.46, 0.611, 9.001], [5.888, 6.121, 8.535], [4.196, 6.31, 11.636], [10.328, 5.417, 7.914], [1.398, 2.364, 6.462], [1.23, 7.497, 5.888], [5.437, 7.81, 13.994], [8.324, 9.009, 11.206], [1.045, 3.868, 6.038], [2.564, 3.274, 10.275], [9.166, 0.664, 8.834], [3.33, 0.616, 7.393], [4.938, 7.411, 8.932], [5.031, 6.467, 13.04], [4.761, 0.127, 6.854], [5.652, 2.342, 12.563], [6.26, 7.234, 15.23], [5.347, 4.935, 7.513], [2.899, 0.742, 11.664], [4.253, 4.158, 8.422], [6.169, 8.747, 12.843], [7.31, 9.97, 7.07], [1.426, 6.593, 9.806], [9.4, 7.803, 11.17], [4.71, 5.647, 6.198], [8.679, 3.314, 10.135], [0.608, 2.029, 7.843], [0.932, 1.259, 5.333], [0.99, 0.38, 9.929], [3.703, 7.352, 7.876], [4.496, 4.801, 11.146], [5.804, 9.42, 7.138], [5.216, 2.503, 10.023], [8.988, 5.096, 12.571], [8.168, 1.87, 6.688], [0.039, 1.421, 9.207], [9.794, 10.191, 6.565], [7.651, 0.403, 13.033], [6.156, 0.178, 11.06], [2.619, 8.951, 10.368], [0.265, 6.257, 5.444], [1.03, 7.616, 7.517], [5.348, 8.243, 6.07], [2.071, 10.156, 6.987], [5.714, 8.797, 8.642], [7.937, 3.423, 7.062], [10.163, 2.626, 10.224], [8.584, 0.428, 7.312], [2.558, 0.097, 10.266], [4.043, 3.633, 9.943], [1.786, 7.701, 10.931], [6.418, 3.913, 6.885], [10.377, 4.962, 6.351], [2.784, 7.264, 5.46], [4.689, 7.336, 10.513], [0.422, 8.227, 11.637], [8.78, 4.633, 11.014], [8.56, 8.996, 14.487], [0.256, 6.779, 8.682], [6.174, 1.844, 11.127], [10.381, 4.564, 13.231], [2.973, 2.084, 6.764], [9.527, 7.392, 9.571], [0.846, 8.879, 5.118], [7.794, 4.594, 13.525], [8.918, 4.305, 6.107], [7.941, 10.476, 14.588], [3.728, 0.28, 23.446], [10.348, 7.277, 21.982], [6.214, 2.028, 21.682], [8.753, 5.559, 19.32], [6.212, 5.527, 21.69], [4.696, 7.237, 19.929], [7.168, 2.169, 17.631], [4.104, 3.646, 17.788], [10.009, 2.209, 17.849], [10.461, 9.111, 18.161], [0.963, 9.026, 21.69], [1.266, 3.839, 16.145], [0.961, 5.528, 21.696], [0.966, 7.239, 18.087], [5.709, 3.598, 15.631], [2.435, 2.029, 23.074], [6.48, 0.219, 17.466], [8.977, 3.776, 23.451], [8.938, 2.033, 21.487], [10.189, 7.242, 19.83], [5.302, 8.952, 17.682], [3.69, 2.035, 21.49], [7.693, 0.246, 19.186], [10.348, 3.778, 21.979], [3.915, 1.923, 19.204], [2.09, 5.508, 18.69], [0.827, 3.927, 18.084], [8.584, 2.151, 19.32], [6.213, 9.027, 21.687], [10.076, 0.387, 19.89], [10.094, 3.838, 19.839], [3.689, 9.026, 21.494], [3.726, 3.777, 23.449], [8.935, 5.527, 21.494], [2.434, 5.526, 23.079], [4.037, 9.059, 19.374], [7.966, 9.021, 17.287], [8.801, 9.027, 19.324], [2.434, 9.026, 23.078], [0.936, 0.633, 18.416], [8.977, 0.28, 23.441], [8.975, 7.278, 23.452], [7.683, 9.026, 23.075], [10.13, 5.569, 17.812], [10.351, 0.278, 21.974], [6.536, 3.776, 23.5], [3.685, 5.527, 21.492], [7.685, 2.029, 23.071], [3.725, 7.277, 23.447], [5.101, 0.278, 21.976], [6.538, 0.28, 23.5], [1.285, 3.776, 23.506], [3.986, 5.419, 19.287], [7.683, 5.526, 23.077], [7.647, 7.29, 19.164], [6.182, 4.011, 17.513], [1.288, 0.279, 23.5], [1.285, 7.28, 23.51], [6.535, 7.278, 23.503], [2.668, 6.795, 12.011], [5.093, 0.305, 19.844], [2.708, 8.213, 18.123], [5.097, 3.777, 21.975], [8.937, 9.024, 21.492], [4.896, 3.705, 19.933], [7.626, 5.44, 17.141], [0.963, 2.029, 21.687], [5.098, 7.275, 21.976], [4.521, 1.02, 17.393], [6.689, 7.279, 17.215], [1.326, 0.072, 16.57], [2.64, 0.102, 19.28], [9.078, 0.902, 15.272], [3.372, 9.841, 16.244], [1.605, 5.79, 14.469], [4.555, 0.259, 13.222], [3.338, 4.094, 13.978], [3.24, 0.998, 14.909], [5.25, 5.935, 17.82], [0.823, 7.486, 16.115], [5.583, 4.222, 13.591], [10.059, 9.304, 15.964], [3.385, 2.901, 15.804], [8.963, 6.715, 12.276], [7.556, 3.941, 19.332], [4.116, 8.592, 14.486], [6.531, 0.117, 15.432], [2.013, 2.42, 18.732], [1.691, 2.79, 12.315], [9.104, 3.32, 15.429]]}, "notes_on_the_results": {"known_limit": "Where our DFT code holds a lanthanide's 4f shell in the core, it uses pslibrary's PAW files with an added f projector. That projector was set by agreement with VASP, so a repeat in VASP isn't wholly independent. "}, "run_times": ["melt and quench of 2 cells with the learned potential PET-MAD, 64 runs (162 atoms): 2,756 to 5,917 s each on 4 vCPUs (AMD EPYC, Intel Xeon).", "r²SCAN relaxation in our DFT code, 128 runs (162 atoms): 117 to 657 s each on 16 vCPUs (AMD EPYC, Intel Xeon).", "HSE06 single point in our DFT code, 3 runs (162 atoms): 577 to 1,061 s each on 16 vCPUs (AMD EPYC, Intel Xeon)."]}